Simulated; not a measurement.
{"material": "amorphous SiO₂/largely crystalline HfO₂ with an oxide layer of 75% Nb and 25% Y", "family": "dipole layers between amorphous silica and largely crystalline hafnia", "design": {"dopant": "Y", "codopant": "Nb", "share": 75}, "added_cations_1e14_per_cm2": {"Nb": 5.44, "Y": 1.81}, "method": "Learned potentials made this structure. NEP89 quenched the two films, and PET-MAD relaxed them, and then, with every mass set to 25 u, melted the middle of the stack at 5000 K, held it at 3200 K for 4.5 ps, cooled it to 1400 K in 9 ps and then to 100 K, and relaxed it. r²SCAN at 500 eV (PAW, Γ point, dipole correction) then relaxed it for up to 12 steps, towards 0.12 eV/Å. Atoms tagged 0 stayed where the potentials put them, and those tagged 2 moved as one body. The undoped stacks' and crystalline oxides' values were calculated beforehand in the DFT code, with the same PAW files. A threshold shift is the vacuum step of a blank, which is the same stack with a layer of HfO₂, less this stack's.", "check_against_measurements": "This method missed its check: for six elements, differences between mean shifts were 0.32 V off, where 0.25 was allowed and predicting no change gives 0.44. That supports a large change's direction, and not its size. The other quantities are unchecked. No measured shift was compared for Nb. Measured with Y alone, in other stacks: −0.14 V for 0.1 nm of its oxide, and −0.22 V for 0.7 nm (Zheng et al., IEEE Transactions on Electron Devices, 2022).", "limits": "There is no silicon channel, gate metal or fixed charge, and the layer was put at the interface by hand. The potentials have no explicit long-range electrostatics. PET-MAD's energies favour large dipoles more than r²SCAN's do, so it probably exaggerates differences between layers. The slab's free faces can set its gap. The melt's height is fixed by an assumed volume for each oxide, which the added thickness mostly repeats.", "note": "This is one small glass. Its step scatters from glass to glass by 0.6 to 1.2 V, depending on the layer, so only the mean of many is a prediction. A state's shares are as the DFT code divides it among the atoms, and another division would give other shares.", "zero_of_the_shifts": "The blank only adds HfO₂ to HfO₂, which should shift nothing, yet its vacuum step lies 0.26 ± 0.05 V from that of the stack with no layer, for an unknown cause. So the zero of these shifts is unsure by about that much, and those from the blank were mostly more negative than the measured ones. This layer's mean shift is negative from the blank and positive from the stack with no layer, so the calculation doesn't show which way it moves a threshold.", "threshold_shift_of_all_cells_V": {"mean": -0.268, "standard_error": 0.062, "cells": 126, "mean_from_the_stack_with_no_layer": 0.007}, "r2SCAN": {"vacuum_step_hafnia_less_silica_eV": -0.746, "slab_gap_eV": 3.4, "highest_filled_state_shares": {"Si": 0.0, "O": 0.95, "Hf": 0.04, "Y": 0.0, "Nb": 0.0}, "lowest_empty_state_shares": {"Si": 0.0, "O": 0.33, "Hf": 0.03, "Y": 0.01, "Nb": 0.63}, "threshold_shift_V": -0.86, "largest_force_left_eV_per_angstrom": 0.103, "dopants": {"Nb": {"effective_coordination_number": 4.59, "oxygen_bond_angstrom": 1.905, "share_of_its_oxygens_on_Si": 0.12, "share_of_its_oxygens_on_Hf": 0.54}, "Y": {"effective_coordination_number": 5.19, "oxygen_bond_angstrom": 2.263, "share_of_its_oxygens_on_Si": 0.22, "share_of_its_oxygens_on_Hf": 0.44}}, "Si_O_Si_bridges": 45, "oxygens_on_one_Si": 6, "O_O_bonds": 0}, "structure_from_the_learned_potentials": {"cell_angstrom": [10.5, 10.5, 30.0], "elements": "Si Si O O Si O O Si O Si Si Si O O O O Si Si O O O O Si O O O O O Si O Si O O O O O Si O Si O Si O O O O O O O O O Si O Si Si Si Si O Si O O O O O Si Si O O O O O O Si O Hf O Hf O O O O O O O O O Hf O Hf Hf O O O O O O Hf Hf O Hf Hf O O O O O O Hf Hf O Hf Hf Hf O O Hf O Hf O O Hf O Hf O O Hf Hf O Hf O O O O O O Hf O O O O Hf O Hf O O Y O O Nb O O O O O Nb O O O Y O O O Nb O O Nb Nb O Nb O O", "tags": "01100001000110100010110101011010010101101011100000010111000111101101010122212111112121121221121211112112222111212221222222221211222111221122111111111111111111111111111111", "positions_angstrom": [[4.136, 7.156, 6.478], [7.684, 0.324, 11.684], [7.555, 1.688, 10.748], [8.192, 3.64, 8.796], [0.783, 10.255, 6.13], [3.46, 0.611, 9.162], [5.888, 6.121, 8.696], [2.728, 6.569, 10.911], [10.328, 5.417, 8.075], [1.398, 2.364, 6.623], [1.23, 7.497, 6.049], [7.02, 6.462, 12.638], [8.625, 9.648, 11.046], [1.045, 3.868, 6.199], [2.639, 2.769, 10.157], [9.166, 0.664, 8.995], [3.33, 0.616, 7.554], [4.938, 7.411, 9.093], [5.762, 5.347, 12.61], [4.761, 0.127, 7.015], [4.084, 3.471, 13.463], [0.299, 6.743, 14.477], [5.347, 4.935, 7.674], [3.145, 0.912, 11.923], [4.253, 4.158, 8.584], [8.316, 0.864, 13.092], [7.31, 9.97, 7.231], [1.422, 6.635, 9.977], [8.988, 8.077, 11.006], [4.71, 5.647, 6.359], [8.426, 3.007, 10.271], [0.608, 2.029, 8.004], [0.932, 1.259, 5.494], [1.11, 0.604, 10.212], [3.703, 7.352, 8.037], [3.267, 5.069, 10.943], [5.804, 9.42, 7.299], [5.148, 3.336, 11.004], [9.162, 4.607, 12.586], [8.168, 1.87, 6.849], [0.022, 1.458, 9.395], [9.794, 10.191, 6.726], [4.314, 1.763, 18.604], [6.692, 2.945, 13.222], [2.184, 6.909, 12.459], [0.265, 6.257, 5.606], [1.03, 7.616, 7.678], [5.348, 8.243, 6.231], [2.071, 10.156, 7.148], [5.714, 8.797, 8.803], [7.937, 3.423, 7.223], [10.005, 2.632, 10.374], [8.584, 0.428, 7.473], [2.629, 1.162, 10.439], [3.852, 3.817, 10.121], [0.562, 6.729, 12.883], [6.418, 3.913, 7.046], [10.377, 4.962, 6.512], [2.784, 7.264, 5.621], [4.091, 7.417, 10.52], [10.153, 7.837, 12.123], [8.266, 4.286, 11.263], [9.327, 3.26, 13.419], [0.256, 6.779, 8.843], [5.432, 3.702, 12.573], [7.656, 7.16, 11.317], [2.973, 2.084, 6.925], [9.532, 7.573, 9.551], [0.846, 8.879, 5.279], [0.107, 5.268, 12.307], [8.918, 4.305, 6.268], [8.076, 2.291, 13.821], [3.535, 0.411, 24.657], [10.154, 7.409, 23.194], [6.021, 2.16, 22.894], [7.654, 5.67, 20.659], [6.018, 5.659, 22.901], [4.705, 7.617, 21.08], [4.328, 8.63, 14.734], [9.42, 2.172, 19.034], [2.042, 2.48, 19.371], [9.278, 4.58, 16.363], [0.769, 9.157, 22.901], [6.903, 3.755, 17.672], [0.767, 5.66, 22.907], [5.595, 5.217, 17.701], [9.779, 9.929, 16.046], [2.242, 2.16, 24.286], [3.253, 1.584, 13.824], [8.783, 3.908, 24.662], [8.744, 2.165, 22.698], [7.403, 0.082, 20.394], [9.835, 0.526, 21.077], [3.497, 2.166, 22.702], [7.366, 3.682, 20.801], [10.154, 3.909, 23.191], [5.83, 9.209, 20.07], [2.188, 0.579, 20.932], [0.381, 5.668, 20.32], [8.236, 1.942, 20.664], [6.019, 9.158, 22.898], [9.994, 7.362, 21.137], [10.335, 4.001, 21.158], [3.495, 9.157, 22.705], [3.532, 3.909, 24.66], [8.741, 5.658, 22.705], [2.24, 5.658, 24.29], [2.566, 9.02, 20.684], [4.859, 0.35, 21.067], [9.082, 9.06, 20.5], [2.24, 9.158, 24.289], [0.694, 0.951, 19.558], [8.783, 0.412, 24.652], [8.782, 7.409, 24.664], [7.49, 9.158, 24.286], [1.458, 0.686, 14.268], [10.158, 0.41, 23.185], [6.342, 3.908, 24.711], [3.492, 5.658, 22.704], [7.491, 2.16, 24.282], [3.532, 7.408, 24.659], [4.907, 0.41, 23.187], [6.344, 0.411, 24.712], [1.092, 3.908, 24.718], [3.786, 5.847, 20.435], [7.489, 5.658, 24.289], [9.087, 5.614, 19.381], [8.48, 2.823, 17.213], [1.094, 0.41, 24.712], [1.092, 7.411, 24.721], [6.341, 7.41, 24.714], [0.601, 6.486, 17.548], [1.133, 1.109, 17.509], [7.369, 7.87, 20.556], [4.904, 3.909, 23.186], [8.744, 9.155, 22.703], [4.301, 3.902, 20.998], [2.091, 5.044, 19.386], [0.77, 2.161, 22.898], [4.904, 7.407, 23.188], [7.006, 9.619, 15.283], [3.676, 1.972, 20.554], [2.094, 7.058, 20.789], [8.477, 7.434, 16.416], [4.387, 6.479, 14.35], [8.967, 9.052, 18.54], [3.977, 4.105, 17.338], [2.932, 2.422, 17.535], [8.248, 5.709, 13.402], [2.163, 9.149, 16.458], [6.245, 7.575, 13.473], [7.788, 0.837, 17.495], [3.85, 6.476, 18.362], [1.044, 10.461, 15.958], [6.323, 10.057, 12.112], [0.793, 9.413, 19.703], [5.537, 6.452, 16.18], [4.159, 8.343, 17.103], [8.073, 2.202, 15.39], [1.577, 3.841, 16.895], [3.841, 9.18, 19.18], [9.822, 6.317, 16.143], [4.939, 0.704, 14.126], [2.864, 6.397, 15.899], [2.276, 5.476, 17.414], [7.962, 9.594, 17.092], [6.228, 9.028, 18.023], [5.798, 9.556, 13.952], [5.898, 5.702, 19.626], [3.186, 1.564, 15.925]]}, "structure_after_r2SCAN": {"cell_angstrom": [10.5, 10.5, 30.0], "elements": "Si Si O O Si O O Si O Si Si Si O O O O Si Si O O O O Si O O O O O Si O Si O O O O O Si O Si O Si O O O O O O O O O Si O Si Si Si Si O Si O O O O O Si Si O O O O O O Si O Hf O Hf O O O O O O O O O Hf O Hf Hf O O O O O O Hf Hf O Hf Hf O O O O O O Hf Hf O Hf Hf Hf O O Hf O Hf O O Hf O Hf O O Hf Hf O Hf O O O O O O Hf O O O O Hf O Hf O O Y O O Nb O O O O O Nb O O O Y O O O Nb O O Nb Nb O Nb O O", "tags": "01100001000110100010110101011010010101101011100000010111000111101101010122212111112121121221121211112112222111212221222222221211222111221122111111111111111111111111111111", "positions_angstrom": [[4.136, 7.156, 6.478], [7.683, 0.376, 11.648], [7.58, 1.75, 10.735], [8.192, 3.64, 8.796], [0.783, 10.255, 6.13], [3.46, 0.611, 9.162], [5.888, 6.121, 8.696], [2.723, 6.59, 10.907], [10.328, 5.417, 8.075], [1.398, 2.364, 6.623], [1.23, 7.497, 6.049], [7.052, 6.542, 12.624], [8.64, 9.699, 11.04], [1.045, 3.868, 6.199], [2.649, 2.78, 10.155], [9.166, 0.664, 8.995], [3.33, 0.616, 7.554], [4.938, 7.411, 9.093], [5.782, 5.452, 12.571], [4.761, 0.127, 7.015], [4.109, 3.59, 13.418], [0.317, 6.903, 14.474], [5.347, 4.935, 7.674], [3.176, 0.935, 11.915], [4.253, 4.158, 8.584], [8.257, 0.904, 13.088], [7.31, 9.97, 7.231], [1.418, 6.629, 9.971], [9.009, 8.13, 10.982], [4.71, 5.647, 6.359], [8.465, 3.055, 10.271], [0.608, 2.029, 8.004], [0.932, 1.259, 5.494], [1.119, 0.608, 10.211], [3.703, 7.352, 8.037], [3.258, 5.09, 10.94], [5.804, 9.42, 7.299], [5.173, 3.401, 10.979], [9.192, 4.671, 12.568], [8.168, 1.87, 6.849], [0.027, 1.454, 9.395], [9.794, 10.191, 6.726], [4.334, 2.16, 18.555], [6.722, 3.058, 13.156], [2.195, 6.975, 12.441], [0.265, 6.257, 5.606], [1.03, 7.616, 7.678], [5.348, 8.243, 6.231], [2.071, 10.156, 7.148], [5.714, 8.797, 8.803], [7.937, 3.423, 7.223], [10.033, 2.648, 10.359], [8.584, 0.428, 7.473], [2.638, 1.173, 10.441], [3.85, 3.839, 10.122], [0.582, 6.82, 12.884], [6.418, 3.913, 7.046], [10.377, 4.962, 6.512], [2.784, 7.264, 5.621], [4.088, 7.434, 10.511], [10.176, 7.906, 12.094], [8.337, 4.37, 11.213], [9.361, 3.276, 13.319], [0.256, 6.779, 8.843], [5.455, 3.812, 12.534], [7.687, 7.205, 11.287], [2.973, 2.084, 6.925], [9.546, 7.609, 9.529], [0.846, 8.879, 5.279], [0.141, 5.342, 12.344], [8.918, 4.305, 6.268], [8.077, 2.37, 13.767], [3.481, 0.961, 24.573], [10.101, 7.958, 23.11], [5.967, 2.709, 22.81], [7.657, 6.212, 20.61], [5.965, 6.208, 22.817], [4.616, 8.168, 20.99], [4.356, 8.798, 14.627], [9.413, 2.643, 18.948], [2.053, 2.947, 19.246], [9.286, 4.819, 16.308], [0.716, 9.707, 22.817], [6.866, 3.99, 17.632], [0.714, 6.209, 22.823], [5.655, 5.539, 17.727], [9.839, 10.112, 16.018], [2.188, 2.709, 24.202], [3.304, 1.718, 13.787], [8.73, 4.457, 24.578], [8.69, 2.714, 22.614], [7.378, 0.602, 20.273], [9.803, 1.064, 20.998], [3.443, 2.716, 22.618], [7.363, 4.211, 20.727], [10.101, 4.459, 23.106], [5.805, 9.715, 19.989], [2.166, 1.076, 20.856], [0.312, 6.245, 20.044], [8.203, 2.471, 20.581], [5.966, 9.708, 22.814], [9.92, 7.853, 21.035], [10.266, 4.652, 21.029], [3.442, 9.707, 22.621], [3.479, 4.458, 24.576], [8.688, 6.208, 22.621], [2.187, 6.207, 24.206], [2.578, 9.527, 20.586], [4.812, 0.86, 20.985], [9.043, 9.579, 20.439], [2.187, 9.707, 24.205], [0.681, 1.44, 19.487], [8.73, 0.961, 24.568], [8.728, 7.958, 24.58], [7.436, 9.707, 24.202], [1.487, 0.888, 14.244], [10.104, 0.959, 23.101], [6.288, 4.457, 24.627], [3.438, 6.208, 22.62], [7.438, 2.709, 24.198], [3.478, 7.958, 24.574], [4.854, 0.959, 23.103], [6.291, 0.96, 24.627], [1.038, 4.457, 24.633], [3.747, 6.348, 20.37], [7.436, 6.207, 24.204], [8.952, 6.164, 19.198], [8.454, 3.094, 17.136], [1.041, 0.96, 24.628], [1.038, 7.96, 24.637], [6.288, 7.959, 24.63], [0.591, 6.735, 17.607], [1.169, 1.466, 17.428], [7.307, 8.404, 20.541], [4.85, 4.458, 23.102], [8.69, 9.705, 22.619], [4.281, 4.413, 20.913], [2.112, 5.47, 19.352], [0.716, 2.71, 22.814], [4.851, 7.956, 23.104], [7.018, 9.767, 15.248], [3.642, 2.484, 20.48], [2.033, 7.588, 20.608], [8.488, 7.665, 16.35], [4.438, 6.643, 14.355], [8.949, 9.24, 18.507], [4.009, 4.466, 17.367], [2.964, 2.751, 17.442], [8.263, 5.757, 13.382], [2.224, 9.433, 16.431], [6.31, 7.685, 13.446], [7.908, 1.068, 17.438], [3.878, 6.866, 18.284], [1.075, 10.719, 15.945], [6.298, 10.128, 12.01], [0.749, 9.933, 19.616], [5.591, 6.681, 16.146], [4.231, 8.692, 17.043], [8.076, 2.39, 15.333], [1.667, 4.18, 16.761], [3.83, 9.664, 19.053], [9.844, 6.554, 16.152], [4.996, 0.844, 14.069], [2.872, 6.714, 15.85], [2.344, 5.801, 17.381], [8.019, 9.819, 17.036], [6.246, 9.374, 17.969], [5.845, 9.69, 13.885], [5.893, 6.197, 19.596], [3.277, 1.847, 15.859]]}, "run_times": ["melt and quench of 2 cells with the learned potential PET-MAD, 64 runs (170 atoms): 3,307 to 7,091 s each on 4 vCPUs (AMD EPYC, Intel Xeon).", "r²SCAN relaxation, 127 runs (170 atoms): 112 to 1,051 s each on 16 vCPUs (AMD EPYC, Intel Xeon).", "HSE06 single point, 4 runs (170 atoms): 429 to 949 s each on 16 vCPUs (AMD EPYC, Intel Xeon)."]}